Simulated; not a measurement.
{"formula": "GaSF", "space_group": "Pnnm", "property": "Bader charges", "method": {"name": "r²SCAN+rVV10, with Bader's analysis of the density", "program": "our DFT code", "known_error": "In our tests on over 100 crystals, our DFT code's and VASP's mean charges of an element differed by 0.01 e in the median, and by about 0.3 e at most, in perchlorates, where our DFT code's match a calculation with all the electrons."}, "notes": ["A Bader charge is not an oxidation state: in a salt it's usually smaller, and in an alloy it also counts how the atoms share the space.", "Our own script averages the atoms' charges, and gives any maximum of the density on a bond between two like atoms of a non-metal or metalloid to those atoms.", "The remaining notes are on the crystal's structure and ground state.", "The gap in r²SCAN+rVV10 is typically 20 to 30% too narrow, by our tests."], "structure": {"cell": {"a": 5.006, "b": 11.326, "c": 3.642}, "sites": [["Ga", "4g", 0.049, 0.1691, 0], ["S", "4g", 0.179, 0.6518, 0], ["F", "4g", 0.2158, 0.935, 0]], "relaxed_in": "r²SCAN+rVV10", "starting_structure": "a calculated one from the Open Quantum Materials Database"}, "values": {"mean_charges_e": {"Ga": 1.55, "S": -0.8, "F": -0.75}, "mean_basin_volumes_Å3": {"Ga": 11.1, "S": 25.5, "F": 15.1}}, "ground_state": {"method": "r²SCAN+rVV10", "program": "our DFT code", "energy_above_hull_meV_per_atom": 106, "magnetic_order": "none"}, "run_times": {"this_property": ["Our DFT code, r²SCAN+rVV10 single point with Bader charges (12 atoms, 210 k-points): 37 s on 4 vCPUs (Intel Xeon)."]}}